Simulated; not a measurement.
{"formula": "ScPSe3S", "space_group": "P-1", "property": "point defect", "of": {"defect": "Sc vacancy"}, "method": {"name": "r²SCAN+rVV10 supercell at one k-point, searched from several starting structures in PBEsol, corrected for its size, and set against HSE06's band edges", "program": "VASP 6.6.1, with our DFT code for the band edges and the permittivity, and pydefect 0.10.1 for the correction", "known_error": "This sort of defect wasn't checked systematically, but donors' levels deeper than 0.1 eV were 0.4 eV from measured ones on average, and anion vacancies' 0.6 eV, and localised holes were up to 0.8 eV too deep; formation energies were 0.5 eV off for Schottky and Frenkel pairs, nearly all in halides, and a like calculation of neutral oxygen vacancies was 0.8 eV off."}, "notes": ["Charges from +3 to −3 were calculated, in a supercell of 48 atoms whose images lie 10.5 Å apart. There, at one mean-value k-point, away from Γ, VASP relaxed 69 defect structures with PBEsol, and then, with r²SCAN+rVV10, the best at each charge that the defect held. A relaxation stops, often at its first step in the second functional, once it is predicted to gain under 4 meV more in the first or 8 meV in the second, and that gain is counted. One that runs out of steps may have up to 50 meV left. The size correction (after Kumagai and Oba) uses a static permittivity of 5.7 to 13.4 by axis.", "The remaining notes are on the crystal's structure and ground state.", "The gap in r²SCAN+rVV10 is typically 20 to 30% too narrow, by our tests."], "caution": "Some of these results are doubtful; see the notes after them.", "values": {"host_band_gap_eV": 2.0, "stable_charges": [2, 1, 0, -1, -2, -3], "transition_levels": [{"charges": "+2/+1", "above_valence_band_eV": 0.14, "below_conduction_band_eV": 1.86}, {"charges": "+1/0", "above_valence_band_eV": 0.76, "below_conduction_band_eV": 1.24}, {"charges": "0/-1", "above_valence_band_eV": 0.82, "below_conduction_band_eV": 1.18}, {"charges": "-1/-2", "above_valence_band_eV": 1.55, "below_conduction_band_eV": 0.45}, {"charges": "-2/-3", "above_valence_band_eV": 1.71, "below_conduction_band_eV": 0.29, "kind": "hole localised at the defect"}], "formation_energy_with_fermi_level_at_valence_band_top_eV": {"+3": 1.07, "+2": 0.99, "+1": 1.13, "0": 1.89, "-1": 2.72, "-2": 4.27, "-3": 5.98}, "formation_energy_with_fermi_level_in_mid_gap_eV": 1.72, "growth_for_these_energies": {"favours_the_defect": "most", "chemical_potentials_from_elements_at_0_K_eV": {"Sc": -4.98}, "in_equilibrium_with": ["solid ScPSe₄ (structure by analogy)", "solid P₂Se₇ (structure by analogy)", "solid P₂Se₃ (structure by analogy)"]}, "unpaired_electrons": {"+2": 1, "+1": 0, "0": 1, "-1": 0, "-2": 1, "-3": 0}, "capture_of_a_carrier": {"charge_before": 0, "captures": "electron", "zero_phonon_line_eV": 1.18, "relaxation_energy_eV": 0.58, "mean_phonon_energy_meV": null, "huang_rhys_factor": null, "classical_barrier_to_nonradiative_capture_eV": null, "emission_peak_if_radiative_eV": 0.6, "emission_width_at_300_K_eV": 0.42}}, "structure": {"cell": {"a": 6.499, "b": 6.728, "c": 6.955, "alpha": 84.63, "beta": 89.45, "gamma": 78.54}, "sites": [["Sc", "2i", 0.2114, 0.1869, 0.0653], ["P", "2i", 0.3133, 0.7764, 0.8094], ["Se", "2i", 0.0642, 0.0531, 0.7401], ["Se", "2i", 0.119, 0.5439, 0.787], ["Se", "2i", 0.4127, 0.2636, 0.374], ["S", "2i", 0.4138, 0.7886, 0.0874]], "relaxed_in": "r²SCAN+rVV10", "starting_structure": "a calculated one from the Open Quantum Materials Database"}, "ground_state": {"method": "r²SCAN+rVV10", "program": "our DFT code", "energy_above_hull_meV_per_atom": 5, "magnetic_order": "none"}, "notes_on_the_results": {"notes": ["Aligned by the mean electrostatic potential, HSE06's valence-band top lies 0.27 eV below r²SCAN+rVV10's, and its conduction-band bottom 0.31 eV above r²SCAN+rVV10's, whose gap is 1.42 eV with the supercell's settings. Unless it is said below, a deep level stays put while those edges move, so its depth changes by that edge's shift.", "At the level (−2/−3) the hole is localised on a pair of Se that were 3.65 Å apart. Its energy is taken from the orbital that it empties, in the distorted cell with that orbital filled, since r²SCAN would spread it out, and moves with the valence-band top from r²SCAN to HSE06.", "At a charge of −3, its 5 nearest Se (at first 2.67 to 2.91 Å away) move by up to 0.3 Å outwards and 0.1 Å inwards, and its 2 nearest S (at first 2.68 to 2.73 Å away) move about 0.15 Å outwards. At a charge of −1, one Se atom nearby moves 2.4 Å, into the empty site, and then has 2 Se at 2.37 to 2.43 Å. At a charge of 0, with one unpaired electron and 61% of the atoms' spin on one Se and one S, one Se atom nearby moves 2.8 Å, into the empty site, and then has 3 Se at 2.45 to 2.73 Å and 2 S at 2.88 to 2.90 Å. At a charge of +1, one Se atom nearby moves 3.1 Å, into the empty site, and then has 4 Se at 2.44 to 2.88 Å and 1 S at 2.80 Å. At a charge of +2, with one unpaired electron and 81% of the atoms' spin on one P, two Se and one S, one Se atom nearby moves 3.0 Å, into the empty site, and then has 2 S at 2.50 to 2.56 Å and 4 Se at 2.57 to 2.84 Å. At a charge of −2 the defect has the localised hole. It is shared by two Se, which close from 3.65 to 3.35 Å and hold 44% and 23% of its orbital.", "At a charge of +3 it or the atoms near it can rearrange, but the best such structure that was found misses being stable by 0.08 eV where it comes nearest: one Se atom nearby moves 3.1 Å, into the empty site, and then has 2 S at 2.36 to 2.63 Å and 3 Se at 2.63 to 2.71 Å.", "These energies put the crystal 5 meV per atom above its competing phases of other formulas, which is within the functional's error, so it is taken as level with them, which narrows the chemical potentials' range or fixes them.", "At a charge of 0 the defect can capture an electron from the conduction-band bottom, which frees 1.18 eV. The atoms then rearrange, by 32.9 amu^½ Å in mass-weighted distance, and give 0.58 eV to phonons, so the emission peaks at 0.60 eV. Of that relaxation, 0.07 eV is the correction for the cell's size, mostly for the ions' polarisation beyond it. The motion and its forces are only those within the cell. An atom moves by 1.5 Å or more, so that distance is too long if a like site lies nearer. By the forces that set off that motion, the phonons' mean energy is 22 meV, and so the Huang–Rhys factor is 26. That makes the band 0.27 eV wide at half its height in the cold, and 0.42 eV at 300 K. The two states' parabolas cross 0.15 eV up, which is the classical barrier to capture without light. Any error in HSE06's gap passes into these energies. One pair of parabolas doesn't describe so long a move, so the phonons' energy, the Huang–Rhys factor and the barrier can't be trusted. In our tests in GaN, this method's emission peaks were 0.15 to 0.9 eV too low.", "At a charge of +3, +1 and −1 at least one starting structure didn't settle, or rearranged the whole cell, and is left out. At a charge of −1 or above, the vacancy's holes can bond the anions around it in many ways. So further starting structures brought those anions together, or moved one towards the empty site. The most promising new structures, if any, were also relaxed in r²SCAN+rVV10, and count where it finds them clearly lower. A still lower one isn't ruled out. That near the valence-band top, and at so high a charge, (+2/+1) may not lie in the gap at all, given the error of the correction for the cell's size.", "By this method a hole also traps itself in the perfect crystal, by 0.16 eV, so no more than the rest of its depth binds it to the defect.", "With the Fermi level less than 0.01 eV below the conduction-band bottom its energy is below zero, so it would form until it had pushed the Fermi level back.", "The size correction reaches 2.2 eV, so the energy at a charge of −3 is less sure. The level (+2/+1) lies inside r²SCAN's own valence band, and would leave the gap if it moved with that edge to HSE06's. By this method, the last hole at a charge of +2 is bound hardly more deeply, if at all, than one that traps itself in the perfect crystal, which gains 0.16 eV with its self-interaction avoided. So it may belong or pass to the host, and that charge may not be stable. The charges 0 and −2 are stable by 0.08 eV at most, which is within this method's error, so they may not all be stable. At a charge of 0, +1 and +2 it has in effect become Se on Sc's site beside a vacancy of Se. No barrier to that change was calculated, so a plain vacancy may persist, with other levels. Only the nearest neighbours are listed, so longer bonds may be left out."]}, "run_times": {"this_property": ["Our DFT code, r²SCAN single point (12 atoms, 36 k-points): 13 s on 4 vCPUs (AMD EPYC).", "Our DFT code, r²SCAN single point (12 atoms, 144 k-points): 13 s on 16 vCPUs (AMD EPYC).", "Our DFT code, r²SCAN single point with band energies (12 atoms, 36 k-points, bands at 101 k-points): 11 s on 16 vCPUs (AMD EPYC).", "Our DFT code, r²SCAN single point with band energies (12 atoms, 36 k-points, bands at 22 k-points): 18 s on 4 vCPUs (AMD EPYC).", "Our DFT code, HSE06 single point with band energies (12 atoms, 60 k-points, bands at 2 k-points): 2.8 min on 32 vCPUs (Intel Xeon).", "Our DFT code, r²SCAN single point with band energies (12 atoms, 72 k-points, bands at 4 k-points): 15 s on 4 vCPUs (AMD EPYC).", "Our DFT code, r²SCAN DFPT Γ-point phonons, permittivity and Born charges with their ground state (12 atoms, 60 k-points, further k-points of its own for the field's response): 69 s on 16 vCPUs (AMD EPYC).", "pydefect, finite-size charge corrections, 90 runs: 1 to 6 s each on 4 vCPUs (AMD EPYC), summing to 3.8 min.", "Its runs, timed or not, include those on the perfect crystal, and any on an element, but not those behind its hull of competing phases."]}}